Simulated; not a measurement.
{"formula": "Mg(OH)2", "space_group": "P-3m1", "property": "the optical frequencies, with the atoms that move in each", "method": {"name": "lattice dynamics at Γ, starting from the crystal as relaxed in SCAN", "program": "VASP 6.6.1", "run_in": "SCAN", "as_run": ["VASP calculated the vibrations at Γ from displacements in SCAN, for the relaxed crystal."], "in_general": "The harmonic frequencies at the zone centre of the primitive cell are calculated in the ground state's own method and magnetic order, for a metal or an insulator. They leave out the longitudinal shift, anharmonicity and the rest of the zone, so they can't show that a crystal is stable. Against 15 or more crystals' measurements, r²SCAN's and HSE06's highest frequency was typically 2 or 3% off, more if soft. Our DFT code gives the force constants, or VASP the forces on displaced atoms, from which our own scripts take them. The scripts impose the crystal's symmetry and the acoustic sum rule, and find the modes."}, "notes": ["VASP calculated the vibrations at Γ from displacements in SCAN, for the relaxed crystal."], "structure": {"cell": {"a": 3.129, "c": 4.636}, "sites": [["Mg", "1a", 0, 0, 0], ["O", "2d", "1/3", "2/3", 0.2229], ["H", "2d", "1/3", "2/3", 0.4299]], "relaxed_in": "SCAN", "starting_structure": "a measured one from the Crystallography Open Database"}, "values": {"lowest_optical_vibration_at_Γ_in_cm⁻¹": 290, "highest_vibration_at_Γ_without_the_longitudinal_shift_in_cm⁻¹": 3806}, "notes_on_the_results": {"notes": ["Optical vibrations at Γ in cm⁻¹, each with the element that has the largest share of its kinetic energy: 290 (×2, 99% O), 380 (×2, 62% H), 385 (×2, 37% O), 467 (94% O), 495 (58% Mg), 838 (×2, 99% H), 3761 (94% H), 3806 (94% H). In a polar crystal these are the transverse frequencies.", "Each element's frequency in cm⁻¹, if one of its atoms moved in every primitive cell, all in step, with the other atoms held, as a root mean square over sites and directions: Mg 324, O 614 and H 2186. That leaves out the forces between an atom and its own copies, the nearest 3.1 Å away, so an atom that moved alone could be far faster. The root mean square of all the frequencies at Γ, with the three acoustic ones as zero, is 1444 cm⁻¹."]}, "run_times": {"this_calculation": ["VASP, SCAN forces in one displaced cell for Γ phonons, 6 runs (5 atoms, 288 k-points): 14 to 23 s each on 16 vCPUs, summing to 1.9 min."]}}